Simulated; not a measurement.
{"material": "amorphous SiO₂/largely crystalline HfO₂ with an oxide layer of 50% Li and 50% Sn, at 3.6×10¹⁴ cations/cm²", "family": "thinner and thicker dipole layers between amorphous silica and largely crystalline hafnia", "design": {"dopant": "Sn", "codopant": "Li", "share": 50, "cations": 4}, "added_cations_1e14_per_cm2": {"Li": 1.81, "Sn": 1.81}, "method": "Learned potentials made this structure. NEP89 quenched the two films, and PET-MAD relaxed them, and then, with every mass set to 25 u, melted the middle of the stack at 5000 K, held it at 3200 K for 4.5 ps, cooled it to 1400 K in 9 ps and then to 100 K, and relaxed it. r²SCAN at 500 eV (PAW, Γ point, dipole correction) then relaxed it for up to 12 steps, towards 0.12 eV/Å. Atoms tagged 0 stayed where the potentials put them, and those tagged 2 moved as one body. The undoped stacks' and crystalline oxides' values were calculated beforehand in the DFT code, with the same PAW files. A threshold shift is the vacuum step of a blank, which is the same stack with a layer of HfO₂, less this stack's. The blank's layer has as many cations as this one. What HSE06 adds to the blank is taken from a blank with eight. No cell was tested for whether bonds still join the silica to the hafnia.", "check_against_measurements": "At this dose the method failed its check. With La, Al and Y, mean shifts from the blank were 0.165 V off, where predicting no shift gives 0.166, though the three came out in the measured order. From the stack with no layer, which wasn't the check's zero, they were 0.05 V off. The measured values were interpolated or scaled from other doses, and the other elements and quantities are unchecked at this one. No measured shift was compared for Li. No measured shift was compared for Sn.", "limits": "There is no silicon channel, gate metal or fixed charge, and the layer was put at the interface by hand. The potentials have no explicit long-range electrostatics. PET-MAD's energies favour large dipoles more than r²SCAN's do, so it probably exaggerates differences between layers. The slab's free faces can set its gap. The melt's height is fixed by an assumed volume for each oxide, which the added thickness mostly repeats.", "note": "This is one small glass. Its step scatters from glass to glass by 0.6 to 1.2 V, depending on the layer, so only the mean of many is a prediction. A state's shares are as the DFT code divides it among the atoms, and another division would give other shares.", "zero_of_the_shifts": "The blank only adds HfO₂ to HfO₂, which should shift nothing, yet its vacuum step lies 0.21 ± 0.05 V from that of the stack with no layer, for an unknown cause. So the zero of these shifts is unsure by about that much, and those from the blank were mostly more negative than the measured ones.", "threshold_shift_of_all_cells_V": {"mean": -0.306, "standard_error": 0.077, "cells": 124, "mean_from_the_stack_with_no_layer": -0.094}, "r2SCAN": {"vacuum_step_hafnia_less_silica_eV": -2.409, "slab_gap_eV": 3.812, "highest_filled_state_shares": {"O": 0.97, "Si": 0.03, "Hf": 0.0, "Sn": 0.0, "Li": 0.0}, "lowest_empty_state_shares": {"O": 0.56, "Si": 0.06, "Hf": 0.08, "Sn": 0.28, "Li": 0.02}, "threshold_shift_V": 1.012, "largest_force_left_eV_per_angstrom": 0.093, "dopants": {"Li": {"effective_coordination_number": 3.78, "oxygen_bond_angstrom": 2.061, "share_of_its_oxygens_on_Si": 0.62, "share_of_its_oxygens_on_Hf": 0.75}, "Sn": {"effective_coordination_number": 4.74, "oxygen_bond_angstrom": 2.015, "share_of_its_oxygens_on_Si": 0.9, "share_of_its_oxygens_on_Hf": 0.1}}, "Si_O_Si_bridges": 40, "oxygens_on_one_Si": 16, "O_O_bonds": 0}, "structure_from_the_learned_potentials": {"cell_angstrom": [10.5, 10.5, 27.0], "elements": "O Si Si Si O O O Si O O O Si Si O Si O Si Si Si O Si O O Si O O O Si Si O O O O O Si O O Si O O Si O O O O Si O O Si O O O O Si O Si O O O Si Si O O Si O O O O O O O O O O O O O O O Hf O O O Hf O O O Hf O O Hf O Hf O O O O Hf O O O Hf O O Hf O O Hf Hf Hf O O O Hf O Hf O O O O O Hf Hf Hf Hf O O O Hf Hf O O Hf O O O Hf Hf Hf O Hf O O O Sn O O Li O O O Sn Li", "tags": "001111000001101110010001101001100011101001111100110101001111100011011110122121111112121212212111211222211221211221212212121221111222122211212221111111111", "positions_angstrom": [[3.377, 3.662, 5.724], [4.443, 4.417, 6.708], [7.196, 6.604, 8.901], [2.364, 1.656, 13.527], [7.575, 10.027, 11.522], [0.023, 4.204, 15.799], [4.053, 10.207, 8.173], [3.452, 9.07, 7.17], [10.32, 10.194, 5.537], [0.429, 7.787, 6.821], [9.6, 4.135, 7.035], [3.651, 6.441, 14.307], [4.942, 9.972, 9.544], [0.727, 4.237, 5.08], [5.322, 1.9, 13.878], [4.801, 0.82, 10.484], [9.742, 7.319, 10.422], [1.226, 7.245, 8.169], [0.24, 4.218, 8.154], [1.38, 2.819, 14.085], [5.361, 7.169, 6.652], [0.87, 9.965, 7.992], [9.397, 2.346, 5.047], [8.004, 8.771, 12.47], [0.781, 1.405, 9.746], [4.699, 8.564, 6.266], [7.259, 1.684, 10.114], [9.644, 3.925, 5.448], [10.428, 0.563, 8.667], [9.35, 8.184, 11.74], [9.131, 10.426, 9.376], [4.219, 6.012, 6.585], [7.773, 5.666, 7.68], [6.551, 6.678, 5.66], [1.464, 2.363, 10.852], [5.223, 3.429, 10.522], [9.894, 3.8, 9.442], [0.819, 9.331, 6.492], [3.825, 2.373, 13.553], [2.749, 7.837, 8.007], [1.814, 3.294, 5.927], [8.521, 7.442, 9.344], [2.053, 1.362, 11.973], [2.207, 5.753, 14.407], [5.549, 3.792, 17.661], [0.034, 2.8, 14.919], [6.019, 4.172, 6.315], [0.948, 5.666, 8.265], [7.675, 0.106, 10.014], [6.523, 9.906, 9.114], [9.992, 1.498, 7.414], [8.394, 9.307, 13.964], [1.41, 1.772, 5.516], [3.936, 4.186, 9.859], [2.364, 9.515, 6.041], [7.235, 5.285, 6.17], [7.172, 1.06, 16.376], [2.59, 3.335, 10.224], [0.573, 7.777, 9.597], [9.74, 4.243, 10.997], [5.849, 2.007, 10.845], [4.112, 3.984, 8.232], [5.928, 7.349, 8.18], [10.37, 1.303, 5.833], [3.93, 7.475, 13.086], [0.395, 3.315, 11.651], [1.483, 3.366, 7.525], [6.557, 6.075, 10.286], [4.526, 8.704, 10.438], [8.31, 3.904, 11.681], [3.86, 5.663, 10.532], [8.346, 4.826, 5.054], [6.196, 3.034, 14.693], [3.479, 5.292, 20.136], [10.477, 0.041, 20.133], [8.843, 1.463, 18.375], [6.977, 7.82, 19.946], [3.439, 4.323, 16.426], [1.563, 3.953, 17.914], [3.452, 8.088, 17.798], [5.106, 6.594, 18.226], [1.653, 1.414, 18.247], [3.497, 9.443, 16.205], [10.478, 3.818, 21.522], [3.507, 1.458, 16.445], [8.726, 2.525, 21.893], [8.593, 9.104, 17.698], [1.728, 1.155, 20.415], [5.064, 5.634, 14.48], [5.227, 7.777, 21.901], [3.479, 3.817, 21.518], [6.228, 2.027, 12.473], [5.23, 1.154, 20.415], [10.471, 6.73, 16.301], [1.72, 9.201, 17.992], [6.747, 7.704, 12.573], [3.476, 2.566, 19.932], [8.44, 10.035, 15.814], [5.283, 1.358, 18.276], [1.732, 4.965, 21.952], [3.478, 0.039, 20.13], [8.728, 6.41, 20.433], [1.727, 2.524, 21.886], [10.47, 9.586, 16.192], [1.726, 5.46, 16.399], [8.728, 10.221, 21.949], [10.479, 5.294, 20.14], [6.903, 7.941, 17.813], [10.477, 9.074, 21.528], [1.778, 0.148, 16.464], [1.834, 6.658, 18.141], [5.228, 2.523, 21.887], [10.47, 2.57, 19.934], [8.832, 5.53, 16.377], [5.228, 4.964, 21.951], [10.44, 8.151, 17.77], [10.469, 7.821, 19.946], [8.725, 7.778, 21.908], [3.599, 6.89, 16.047], [6.977, 2.568, 19.933], [8.145, 5.21, 14.496], [8.727, 1.158, 20.418], [7.092, 2.44, 17.841], [5.23, 6.406, 20.429], [6.979, 3.817, 21.521], [6.663, 9.06, 16.08], [5.205, 9.147, 18.117], [9.985, 5.829, 11.026], [5.212, 0.075, 16.575], [3.478, 9.073, 21.525], [6.98, 5.293, 20.138], [1.729, 10.22, 21.946], [10.45, 2.744, 17.88], [5.227, 10.22, 21.947], [1.725, 7.778, 21.9], [8.73, 4.966, 21.953], [5.17, 5.392, 16.532], [3.454, 2.839, 17.811], [6.978, 9.072, 21.527], [8.598, 3.844, 17.466], [1.728, 6.407, 20.429], [6.979, 0.04, 20.133], [3.476, 7.818, 19.944], [8.745, 6.636, 18.26], [7.72, 3.562, 13.501], [6.974, 6.421, 16.396], [0.208, 1.69, 16.125], [6.766, 6.657, 14.221], [2.164, 0.312, 14.384], [5.259, 0.422, 14.495], [9.156, 2.402, 14.209], [5.116, 7.057, 11.337], [3.713, 9.573, 14.096]]}, "structure_after_r2SCAN": {"cell_angstrom": [10.5, 10.5, 27.0], "elements": "O Si Si Si O O O Si O O O Si Si O Si O Si Si Si O Si O O Si O O O Si Si O O O O O Si O O Si O O Si O O O O Si O O Si O O O O Si O Si O O O Si Si O O Si O O O O O O O O O O O O O O O Hf O O O Hf O O O Hf O O Hf O Hf O O O O Hf O O O Hf O O Hf O O Hf Hf Hf O O O Hf O Hf O O O O O Hf Hf Hf Hf O O O Hf Hf O O Hf O O O Hf Hf Hf O Hf O O O Sn O O Li O O O Sn Li", "tags": "001111000001101110010001101001100011101001111100110101001111100011011110122121111112121212212111211222211221211221212212121221111222122211212221111111111", "positions_angstrom": [[3.377, 3.662, 5.724], [4.443, 4.417, 6.708], [7.21, 6.597, 8.881], [2.558, 1.283, 13.341], [7.603, 9.998, 11.469], [0.197, 3.655, 15.631], [4.053, 10.207, 8.173], [3.452, 9.07, 7.17], [10.32, 10.194, 5.537], [0.429, 7.787, 6.821], [9.6, 4.135, 7.035], [3.865, 6.041, 14.083], [4.956, 9.941, 9.525], [0.727, 4.237, 5.08], [5.488, 1.596, 13.786], [4.843, 0.793, 10.459], [9.776, 7.275, 10.396], [1.226, 7.245, 8.169], [0.24, 4.218, 8.154], [1.578, 2.381, 14.01], [5.361, 7.169, 6.652], [0.87, 9.965, 7.992], [9.397, 2.346, 5.047], [8.071, 8.74, 12.392], [0.754, 1.423, 9.731], [4.699, 8.564, 6.266], [7.287, 1.643, 9.997], [9.644, 3.925, 5.448], [10.428, 0.563, 8.667], [9.422, 8.165, 11.69], [9.149, 10.369, 9.342], [4.219, 6.012, 6.585], [7.773, 5.666, 7.68], [6.551, 6.678, 5.66], [1.51, 2.323, 10.826], [5.26, 3.403, 10.512], [9.939, 3.758, 9.44], [0.819, 9.331, 6.492], [3.997, 2.027, 13.416], [2.749, 7.837, 8.007], [1.814, 3.294, 5.927], [8.534, 7.421, 9.345], [2.145, 1.199, 11.797], [2.45, 5.289, 14.153], [5.747, 3.299, 17.448], [0.149, 2.299, 14.681], [6.019, 4.172, 6.315], [0.948, 5.666, 8.265], [7.69, 0.058, 9.951], [6.529, 9.845, 9.078], [9.992, 1.498, 7.414], [8.579, 9.276, 13.841], [1.41, 1.772, 5.516], [3.964, 4.158, 9.849], [2.364, 9.515, 6.041], [7.235, 5.285, 6.17], [7.384, 0.651, 16.106], [2.63, 3.304, 10.223], [0.598, 7.767, 9.595], [9.805, 4.196, 10.984], [5.902, 1.977, 10.752], [4.112, 3.984, 8.232], [5.928, 7.349, 8.18], [10.37, 1.303, 5.833], [4.068, 7.25, 13.018], [0.465, 3.275, 11.669], [1.483, 3.366, 7.525], [6.588, 6.017, 10.251], [4.551, 8.693, 10.46], [8.354, 3.803, 11.567], [3.889, 5.63, 10.515], [8.346, 4.826, 5.054], [6.347, 2.712, 14.672], [3.74, 4.724, 19.841], [10.739, -0.527, 19.838], [9.081, 0.903, 18.064], [7.239, 7.251, 19.65], [3.701, 3.815, 16.125], [1.828, 3.39, 17.62], [3.73, 7.557, 17.523], [5.363, 6.046, 17.936], [1.854, 0.857, 17.926], [3.759, 8.938, 15.915], [10.74, 3.25, 21.226], [3.76, 0.967, 16.179], [8.988, 1.956, 21.598], [8.897, 8.572, 17.504], [1.989, 0.587, 20.12], [5.297, 5.244, 14.13], [5.488, 7.209, 21.606], [3.74, 3.248, 21.223], [6.366, 1.924, 12.377], [5.491, 0.586, 20.12], [10.732, 6.196, 16.032], [2.015, 8.666, 17.735], [6.838, 7.657, 12.51], [3.738, 1.997, 19.637], [8.776, 9.704, 15.729], [5.536, 0.825, 17.995], [1.993, 4.396, 21.657], [3.739, -0.53, 19.835], [8.989, 5.842, 20.138], [1.989, 1.956, 21.591], [10.782, 9.032, 15.948], [1.963, 4.911, 16.116], [8.99, 9.653, 21.654], [10.74, 4.726, 19.845], [7.166, 7.444, 17.536], [10.738, 8.506, 21.233], [2.043, -0.387, 16.184], [2.097, 6.105, 17.856], [5.489, 1.955, 21.592], [10.732, 2.001, 19.639], [9.078, 5.035, 16.164], [5.49, 4.395, 21.656], [10.736, 7.613, 17.497], [10.73, 7.253, 19.652], [8.987, 7.21, 21.612], [3.88, 6.377, 15.795], [7.238, 1.999, 19.638], [8.396, 4.812, 14.287], [8.989, 0.589, 20.123], [7.313, 1.979, 17.575], [5.492, 5.838, 20.134], [7.241, 3.248, 21.226], [6.996, 8.64, 15.871], [5.457, 8.622, 17.842], [10.019, 5.788, 11.014], [5.483, -0.43, 16.294], [3.74, 8.504, 21.23], [7.241, 4.724, 19.842], [1.991, 9.651, 21.651], [10.685, 2.2, 17.596], [5.488, 9.651, 21.652], [1.987, 7.21, 21.604], [8.991, 4.397, 21.658], [5.436, 4.857, 16.201], [3.728, 2.344, 17.528], [7.24, 8.504, 21.232], [8.816, 3.345, 17.255], [1.99, 5.839, 20.134], [7.24, -0.529, 19.838], [3.737, 7.249, 19.649], [9.006, 6.101, 17.994], [7.833, 3.21, 13.33], [7.211, 5.944, 16.138], [0.228, 1.101, 15.823], [7.028, 6.314, 13.947], [2.402, -0.122, 14.107], [5.499, 0.062, 14.245], [9.297, 2.012, 13.894], [5.18, 7.008, 11.257], [3.922, 9.135, 13.785]]}, "run_times": ["melt and quench of 2 cells with the learned potential PET-MAD, 64 runs (153 atoms): 2,410 to 6,810 s each on 4 vCPUs (AMD EPYC, Intel Xeon).", "r²SCAN relaxation, 128 runs (153 atoms): 100 to 807 s each on 16 vCPUs (AMD EPYC, Intel Xeon).", "HSE06 single point, 4 runs (153 atoms): 536 to 932 s each on 16 vCPUs (AMD EPYC, Intel Xeon)."]}